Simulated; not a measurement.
{"formula": "MgPd8Au2", "space_group": "C2/m", "property": "electric field gradients and quadrupole couplings", "method": {"name": "r²SCAN", "program": "our DFT code", "known_error": "These runs use our DFT code's usual PAW data, as the ground state did."}, "notes": ["The gradients are for atoms at rest. Vzz is the tensor's principal value of largest size. A coupling is the size of eQVzz/h, for the isotope's tabulated quadrupole moment Q (Stone, IAEA, INDC(NDS)-0833, 2021). A site's number counts its element's sites in the structure's order.", "Spin–orbit coupling is left out, which can move the gradients at and beside Au. In our tests it moved some heavy elements' by next to nothing, and Bi's in Bi₂Se₃ by over half.", "The gradients are those of the magnetic state, whose order, uneven filling of the orbitals or slight distortion can give a site a gradient or an asymmetry that the structure's symmetry forbids. Where it makes a site's atoms differ, the largest is given. An NQR line leaves out the hyperfine field of that order, which would split it."], "caution": "Some of these results are doubtful; see the notes after them.", "structure": {"cell": {"a": 14.227, "b": 3.954, "c": 6.284, "beta": 105.85}, "sites": [["Mg", "2a", 0, 0, 0], ["Pd", "4i", 0.0884, 0, 0.4492], ["Pd", "4i", 0.1795, 0, 0.9096], ["Pd", "4i", 0.3665, 0, 0.824], ["Pd", "4i", 0.4558, 0, 0.2721], ["Au", "4i", 0.2742, 0, 0.361]], "relaxed_in": "r²SCAN", "starting_structure": "a calculated one from the Alexandria database"}, "values": {"sites": {"Mg": {"Vzz_1e21_V_per_m2": 0.11, "asymmetry": 0.1, "isotope": "25Mg", "quadrupole_coupling_size_MHz": 0.542, "highest_NQR_line_MHz": 0.162}, "Pd1": {"Vzz_1e21_V_per_m2": 0.49, "asymmetry": 0.84, "isotope": "105Pd", "quadrupole_coupling_size_MHz": 7.77, "highest_NQR_line_MHz": 2.11}, "Pd2": {"Vzz_1e21_V_per_m2": -2.07, "asymmetry": 0.55, "isotope": "105Pd", "quadrupole_coupling_size_MHz": 33.0, "highest_NQR_line_MHz": 9.4}, "Pd3": {"Vzz_1e21_V_per_m2": -0.44, "asymmetry": 0.63, "isotope": "105Pd", "quadrupole_coupling_size_MHz": 7.04, "highest_NQR_line_MHz": 1.98}, "Pd4": {"Vzz_1e21_V_per_m2": -1.68, "asymmetry": 0.03, "isotope": "105Pd", "quadrupole_coupling_size_MHz": 26.8, "highest_NQR_line_MHz": 8.03}, "Au": {"Vzz_1e21_V_per_m2": -0.81, "asymmetry": 0.73, "Vzz_axis": "at 43° to its shortest bond (to Pd)", "isotope": "197Au", "quadrupole_coupling_size_MHz": 10.7, "highest_NQR_line_MHz": 5.81}}}, "ground_state": {"method": "r²SCAN", "program": "our DFT code", "energy_above_hull_meV_per_atom": 12, "magnetic_order": "ferromagnetic", "kind_of_order_is_decided_in_this_method": false}, "notes_on_the_results": {"notes": ["At Au, a coarser mesh of k-points changes the gradient by 11%.", "By Löwdin's projections in our DFT code, Au's d orbitals hold 9.72 electrons, and dxy + dx²−y² − (dxz + dyz)/2 − dz² is 0.00, with z along the axis of Vzz. These counts move charge from anions to cations, so they compare only between sites with like neighbours, and to about 0.03 electron. A positive imbalance makes Vzz more positive, but uneven p orbitals, which aren't counted, often outweigh it.", "The gradient at Pd1, Pd2, Pd3 and Pd4 is what is left of large parts that cancel. In our repeats of gradients over 0.3 × 10²¹ V/m² that passed our other checks, our DFT code's and VASP's sizes differed by over a quarter at 3 of 36 sites of Pd.", "The gradient at Au is less sure than the known error says. Those of linear gold(I) were 11 to 38% too small, and those of square-planar gold(III) up to 1.9 mm/s off, most of all where the measured one is near zero.", "At Mg, Pd1, Pd2, Pd3 and Pd4, a coarser mesh of k-points may change the gradient by up to a quarter, or by 0.04 × 10²¹ V/m² where it is small.", "Where the asymmetry is near 1, Vzz's sign and axis say little.", "The remaining notes are on the crystal's structure and ground state.", "The magnetic order is undecided, since the lowest states are too close to rank with confidence. DFT often gives a metal weak moments that the real one lacks, so this one's may not be real."]}, "run_times": {"this_property": ["Our DFT code, r²SCAN single point with electric field gradients (11 atoms, 1,250 k-points, spin-polarised): 3.5 min on 16 vCPUs (Intel Xeon).", "Our DFT code, r²SCAN single point with electric field gradients on a coarser k-mesh as a check (11 atoms, 600 k-points, spin-polarised): 44 s on 16 vCPUs (Intel Xeon).", "Our DFT code, r²SCAN single point (11 atoms, 600 k-points, spin-polarised): 1.7 min on 16 vCPUs (AMD EPYC).", "Together these used 94 vCPU-minutes."]}}